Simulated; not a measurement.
{"formula": "C6H17BClN", "space_group": "P2_1", "property": "relaxed structure and formation energy", "method": {"name": "r²SCAN+rVV10", "program": "dft", "known_error": "On molecular and organic crystals with hydrogen in our tests, none with a Hubbard U, it put 14 formation energies 0.1 eV per atom below their measured enthalpies, and made volumes 5% too small, on average. Its competing phases and elements may have used any of our builds. Put on one zero, their energies agreed within 0.13 meV per atom in nine of ten, but about one magnetic run in fifty ended in another state."}, "notes": ["The hull is built from a list of measured and predicted phases of these elements, in the same method. Most of those were relaxed by a learned potential and then loosely by DFT, which in a few left the potential's cell as it was.", "The formation energy leaves out zero-point energy, which matters with so much hydrogen.", "The cohesive energy is relative to free atoms, and not to free molecules.", "An organic compound can lie far above the hull and still keep, since its bonds change only over high barriers.", "The groups are judged by their atoms' distances, and leave out bonds to metals.", "A label such as C1 counts that element's sites, in the structure's order.", "The formation energy is relative to graphite, H₂ molecules, α-rhombohedral B, N₂ molecules and Cl₂ molecules.", "Our list of phases has no other structure of this formula, so none was compared.", "In a crystal of molecules, the gap in r²SCAN+rVV10 was typically 35 to 45% narrower than by G₀W₀ in our tests."], "values": {"formation_energy_eV_per_atom": -0.251, "energy_above_hull_meV_per_atom": 116, "cohesive_energy_eV_per_atom": 4.04, "band_gap_eV": 6.25, "gap_is_direct": false, "least_direct_gap_eV": 6.26, "density_g_per_cm3": 1.23, "volume_Å3_per_atom": 7.78, "magnetic_order": "none", "covalent_groups_of_non_metals_per_formula_unit": {"C6H17BClN": 1}, "dimensions_of_bonding": 0, "is_polar": true, "nearest_neighbours_Å": {"C–H": 1.09, "H–B": 1.2, "C–N": 1.51, "B–Cl": 1.89}, "neighbours": {"C1, C3 and C6": "3 H at 1.09 Å and 1 C at 1.51 to 1.52 Å", "C2, C4 and C5": "2 H at 1.09 Å (107 to 108° apart), 1 N at 1.51 Å and 1 C at 1.51 to 1.52 Å (N–C–C 115°)", "H1, H2, H3, H4, H5, H6, H7, H8, H9, H10, H11, H12, H14, H15 and H16": "1 C at 1.09 Å", "H13 and H17": "1 B at 1.20 Å", "B": "2 H at 1.20 Å (113° apart), 1 N at 1.61 Å and 1 Cl at 1.89 Å (N–B–Cl 110°)", "N": "3 C at 1.51 Å and 1 B at 1.61 Å", "Cl": "1 B at 1.89 Å"}, "lowest_mixture_of_other_formulas": [{"formula": "CH4", "space_group": "I-43m", "share_of_atoms": 0.769, "formation_energy_eV_per_atom": -0.258, "structure_is_from": "the Materials Project"}, {"formula": "BNH3Cl3", "space_group": "Pbca", "share_of_atoms": 0.103, "formation_energy_eV_per_atom": -0.949, "structure_is_by_analogy": true}, {"formula": "C", "share_of_atoms": 0.077}, {"formula": "BN", "space_group": "P6_3/mmc", "share_of_atoms": 0.051, "formation_energy_eV_per_atom": -1.409, "structure_is_from": "the Materials Project"}], "energy_above_that_mixture_meV_per_atom": 116}, "measured": ["Measured at 150 K: a = 6.167 Å, b = 10.707 Å, c = 7.143 Å and β = 113.24° (Inorganic Chemistry, 2012; COD 4331379). The relaxed volume is 6.6% smaller. In the measured cell, the relaxed fractional coordinates put every atom but H within 0.10 Å of its measured place, and every H within 0.22 Å. A measured place of H is often rough, above all where it was found with X-rays, which hardly see H and put it too near the atom that it is bonded to.", "Measured: volume 8.33 Å³/atom (150 K, diffraction)."], "structure": {"cell": {"a": 6.027, "b": 10.487, "c": 6.926, "beta": 112.43}, "sites": [["C", "2a", 0.0117, 0, 0.3669], ["C", "2a", 0.0367, 0.9078, 0.5421], ["C", "2a", 0.0489, 0.1254, 0.836], ["C", "2a", 0.2065, 0.8521, 0.9074], ["C", "2a", 0.2643, 0.072, 0.8012], ["C", "2a", 0.4013, 0.8597, 0.1236], ["H", "2a", 0.0527, 0.5931, 0.6073], ["H", "2a", 0.0271, 0.0835, 0.9716], ["H", "2a", 0.0627, 0.8106, 0.4985], ["H", "2a", 0.0328, 0.8803, 0.909], ["H", "2a", 0.1187, 0.6141, 0.2994], ["H", "2a", 0.0797, 0.2273, 0.8683], ["H", "2a", 0.1218, 0.4623, 0.7777], ["H", "2a", 0.1251, 0.4086, 0.4226], ["H", "2a", 0.1794, 0.0126, 0.3445], ["H", "2a", 0.1881, 0.7545, 0.8488], ["H", "2a", 0.2955, 0.1222, 0.676], ["H", "2a", 0.3477, 0.8028, 0.2305], ["H", "2a", 0.3414, 0.4254, 0.114], ["H", "2a", 0.4323, 0.9568, 0.1847], ["H", "2a", 0.4261, 0.0832, 0.9417], ["H", "2a", 0.4298, 0.3216, 0.874], ["H", "2a", 0.4908, 0.4612, 0.421], ["B", "2a", 0.4987, 0.9006, 0.7225], ["N", "2a", 0.2481, 0.9328, 0.7441], ["Cl", "2a", 0.4864, 0.2249, 0.3341]], "relaxed_in": "r²SCAN+rVV10", "before_relaxation": {"source": "a measured one from the Crystallography Open Database", "space_group": "P2_1", "cell": {"a": 6.167, "b": 10.707, "c": 7.143, "beta": 113.24}, "sites": [["C", "2a", 0.021, 0, 0.3772], ["C", "2a", 0.0396, 0.9113, 0.548], ["C", "2a", 0.0589, 0.1213, 0.8404], ["C", "2a", 0.2073, 0.8499, 0.9026], ["C", "2a", 0.2703, 0.0671, 0.8098], ["C", "2a", 0.3947, 0.8569, 0.1167], ["H", "2a", 0.018, 0.5838, 0.5906], ["H", "2a", 0.0347, 0.0756, 0.9495], ["H", "2a", 0.0463, 0.8248, 0.5015], ["H", "2a", 0.0539, 0.8735, 0.9064], ["H", "2a", 0.082, 0.6134, 0.2863], ["H", "2a", 0.0877, 0.2096, 0.8776], ["H", "2a", 0.1031, 0.471, 0.7502], ["H", "2a", 0.106, 0.4187, 0.4258], ["H", "2a", 0.172, 0.0025, 0.3619], ["H", "2a", 0.1943, 0.762, 0.8559], ["H", "2a", 0.2976, 0.1173, 0.7046], ["H", "2a", 0.3507, 0.8025, 0.2064], ["H", "2a", 0.355, 0.419, 0.122], ["H", "2a", 0.4085, 0.9432, 0.1659], ["H", "2a", 0.4111, 0.0767, 0.9386], ["H", "2a", 0.4537, 0.3296, 0.8833], ["H", "2a", 0.49, 0.456, 0.397], ["B", "2a", 0.4964, 0.8983, 0.7268], ["N", "2a", 0.2501, 0.9317, 0.7471], ["Cl", "2a", 0.4998, 0.2286, 0.3407]]}}, "notes_on_the_results": {"notes": ["DFT reaches this structure both by itself and after a learned potential has taken the relaxation's first steps. No distortion of lower symmetry was looked for, except any that an order of spins or orbitals brings, so the crystal may be unstable against one.", "Its volume ends 7% smaller than in the measured structure from which it began. The calculation leaves out thermal and zero-point expansion.", "The strongest bonds, judged by their lengths, form separate C₆H₁₇BNCl groups, and the shortest contact between those is H–H at 2.23 Å. Between atoms other than H it is C–C at 3.56 Å.", "The relaxed crystal is itself among the listed phases, and the Materials Project or the COD lists a sample in its space group.", "No moments survive from a start with parallel spins.", "The band gap is indirect, from a point near k = (0.06, 0, −0.33) to Γ. The least direct gap lies at Γ. Here k is in the reciprocal axes of the conventional cell."]}, "run_times": {"relaxation_and_ground_state": ["The learned potential PET-MAD, first guess at the structure, which DFT may not use (52 atoms): 35 s on 4 vCPUs (AMD EPYC).", "r²SCAN+rVV10 single point, 2 runs (52 atoms, 24 k-points, spin-polarised): 17 to 19 s each on 16 vCPUs (Intel Xeon).", "r²SCAN+rVV10 relaxation, 4 runs (52 atoms): from 21 s (20 k-points, 5 steps) to 32 s (20 k-points, 7 steps) on 16 vCPUs (Intel Xeon), summing to 1.7 min.", "r²SCAN+rVV10 single point with band energies, 2 runs (52 atoms, 32 k-points): 14 s (bands at 69 k-points) and 16 s (bands at 16 k-points) on 16 vCPUs.", "Together these used 47 vCPU-minutes."]}}